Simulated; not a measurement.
{"formula": "Ag3Zn2In", "space_group": "Pmmn", "property": "orbital make-up of the electronic states", "method": {"name": "r²SCAN, with Löwdin's projections of the states", "program": "our DFT code", "known_error": "In our tests on 61 crystals, our DFT code and VASP agreed within 0.05 eV on a centre and 1 point on a share nine times in ten, but another choice of orbitals often changes a share by 10 to 60% of itself, and typically moves a centre by 0.1 eV, or by 0.3 for an early metal's d and 0.7 for a metal's p."}, "notes": ["Our DFT code projects the states on free atoms' orbitals, made orthogonal by Löwdin's method, and our own script averages over energy, so counts and shares are approximate.", "A shell's centre is the mean energy of the middle 80% of its filled states, over all its element's atoms, and its marks are the means around their 10% and 90% points. Its count includes its share of the bonds, so a formally empty shell has one too.", "In our tests against measurement (in arXiv:1505.05245 and arXiv:2007.11150), r²SCAN put the d states of Zn and Cd 1.6 to 3.2 eV too high.", "Energies are from the Fermi level, and states are counted down to −12 eV, or −17 for Zn 3d, In 5s and In 5p. A shell may have gaps between its marks, so its centre is a mean and needn't be a level. Weight in a distant band can pull a mark far out, and the centre too.", "Densities of states are of both spins, and are converged to about 5%, except beside narrow peaks and in dips. Those at the Fermi level are averaged over about 0.1 eV, so beside a steep edge they take in its tail.", "These states are calculated without spin–orbit coupling, which would split In 5p."], "caution": "Some of these results are doubtful; see the notes after them.", "values": {"filled_shells": {"Ag 4d": {"electrons_per_atom": 9.8, "centre_eV": -5.22, "lower_mark_eV": -6.4, "upper_mark_eV": -4.0}, "Zn 3d": {"electrons_per_atom": 10.0, "centre_eV": -7.81, "lower_mark_eV": -8.0, "upper_mark_eV": -7.3}, "In 5s": {"electrons_per_atom": 1.5, "centre_eV": -6.03, "lower_mark_eV": -9.0, "upper_mark_eV": -1.5}, "In 5p": {"electrons_per_atom": 3.1, "centre_eV": -3.46, "lower_mark_eV": -7.3, "upper_mark_eV": -0.6}}, "states_at_the_fermi_level_per_eV_per_atom": 0.23, "mean_states_per_eV_per_atom_in_ranges_from_the_fermi_level": {"−1.5 to 0 eV": 0.29, "−0.3 to 0 eV": 0.25, "0 to 0.3 eV": 0.25, "0 to 1.5 eV": 0.25}, "shares_at_the_fermi_level_percent": {"In 5p": 28, "Ag 4d": 8, "In 5s": 6, "Zn 3d": 1, "the rest": 58}, "states_at_the_fermi_level_per_eV_per_atom_of_its_element": {"Ag 4d": 0.036, "Zn 3d": 0.006, "In 5s": 0.08, "In 5p": 0.39}}, "structure": {"origin_choice": 2, "cell": {"a": 4.628, "b": 9.093, "c": 4.895}, "sites": [["Ag", "2a", 0.25, 0.25, 0.0599], ["Ag", "4e", 0.25, 0.5742, 0.1021], ["Zn", "4e", 0.25, 0.0776, 0.5893], ["In", "2b", 0.25, 0.75, 0.592]], "relaxed_in": "r²SCAN", "starting_structure": "a calculated one from the Alexandria database"}, "ground_state": {"method": "r²SCAN", "program": "our DFT code", "energy_above_hull_meV_per_atom": 44, "magnetic_order": "none"}, "notes_on_the_results": {"notes": ["Within 1.5 eV of the Fermi level the density of states, per eV and atom and averaged over about 0.1 eV, is highest (0.32) at −0.95 eV. Within 1.5 eV of the Fermi level it is lowest (0.23) at the upper end of that range.", "The rest of the states lies in shells that aren't named, such as most elements' outer s, or in no orbital, as between the atoms. At the Fermi level it is so large that the named shells are a poor description. Most metals' empty p shells aren't projected on, so their neighbours' counts and shares take in part of that weight."]}, "run_times": {"this_property": ["Our DFT code, r²SCAN single point with density of states (12 atoms, 224 k-points, 1,568-point k-mesh for the density of states): 29 s on 16 vCPUs (AMD EPYC)."]}}